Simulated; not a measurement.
{"formula": "ErAl3", "space_group": "Pm-3m", "property": "electric field gradients and quadrupole couplings", "method": {"name": "r²SCAN", "program": "our DFT code", "known_error": "In our tests on 74 crystals, 83 quadrupole couplings of various elements lay typically 10% from the measured ones, and within 25% four times in five, though small ones can be far off."}, "notes": ["The gradients are for atoms at rest. Vzz is the tensor's principal value of largest size. A coupling is the size of eQVzz/h, for the isotope's tabulated quadrupole moment Q (Stone, IAEA, INDC(NDS)-0833, 2021).", "In our tests on five metals of lanthanides with 4f in the core, each relaxed in both codes, our DFT code's and VASP's gradients at atoms other than the lanthanide and Pt differed by up to a quarter, and small ones and their asymmetries by more.", "Any hyperfine field from the 4f moments of Er is left out.", "The remaining notes are on the crystal's structure and ground state.", "Er is calculated as trivalent, with its 4f electrons held in the core, so their moment and levels are left out. Its PAW file is pslibrary's, regenerated with an added f projector that was set by agreement with VASP."], "values": {"sites": {"Er": {"Vzz_1e21_V_per_m2": 0.0}, "Al": {"Vzz_1e21_V_per_m2": 2.1, "asymmetry": 0.0, "Vzz_axis": "along ⟨100⟩", "isotope": "27Al", "quadrupole_coupling_size_MHz": 7.44, "highest_NQR_line_MHz": 2.23}}}, "structure": {"cell": {"a": 4.207}, "sites": [["Er", "1a", 0, 0, 0], ["Al", "3c", 0, 0.5, 0.5]], "relaxed_in": "r²SCAN", "starting_structure": "a calculated one from the Materials Project"}, "ground_state": {"method": "r²SCAN", "program": "our DFT code", "energy_above_hull_meV_per_atom": 0, "magnetic_order_without_4f_moments": "none"}, "notes_on_the_results": {"notes": ["Among the atoms of Al, Vzz lies along 3 different directions.", "By Löwdin's projections, Al's p orbital along the axis of Vzz holds 0.61 electrons, and the two across it 0.74 each on average. These counts move charge from anions to cations, so they compare only between sites with like neighbours, and to about 0.03 electron. In our tests an imbalance of under 0.2 electron followed the gradient poorly."]}, "run_times": {"this_property": ["Our DFT code, r²SCAN single point with electric field gradients, 2 runs (4 atoms): 5 s (5,324 k-points) and 9 s (13,718 k-points) on 4 vCPUs (AMD EPYC).", "Our DFT code, r²SCAN single point (4 atoms, 2,916 k-points): 3 s on 4 vCPUs (AMD EPYC).", "Together these used 68 vCPU-seconds."]}}